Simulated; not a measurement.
{"formula": "TaCrMn", "space_group": "Imma", "property": "surface energy and work function", "of": {"face": "(1 1 0)", "terminations": ["Ta, with CrMn at 0.86 Å beneath it as cut", "CrMn, with Ta at 0.87 Å beneath it as cut"]}, "method": {"name": "r²SCAN on a slab", "program": "dft", "known_error": "In our r²SCAN tests on four faces of Fe and Ni, work functions were 0.25 to 1.0 eV too low, and Fe's mean surface energy matched measurement; other magnets' are untested."}, "notes": ["The slab was started in the crystal's magnetic order, and no other was tried at the face.", "The surface stress is rough: in our test on one face of a metal, it went from 0.8 to 1.9 N/m with the mesh and the thickness.", "The moments are sizes, for each element's outermost atoms, however deep those lie. Each is within a sphere whose radius is about 0.4 of its atom's shortest bond, so a change in that bond at the face changes the value by that alone.", "The cut breaks 21.1 Ta–Cr (2.83 to 2.90 Å), 21.1 Ta–Mn (2.84 to 2.86 Å), 8.4 Cr–Mn (2.43 to 2.44 Å), 8.4 Ta–Ta (2.96 to 3.02 Å), 4.2 Cr–Cr (2.41 Å) and 4.2 Mn–Mn (2.49 Å) bonds per nm², for the two new faces together.", "The slab's two sides differ, so its energy and stress are their means, and any pair of numbers is in the order of the terminations.", "The slab is bare and stoichiometric. A learned potential (PET-OMat) chose its cut and starting positions, from which r²SCAN relaxed it, with its middle held. A reconstruction may have been missed, and no other thickness was tried.", "The values leave out spin–orbit coupling.", "The remaining notes are on the crystal's structure and ground state.", "r²SCAN puts the magnetic metals Cr, Fe and Co too low in energy beside many of their compounds, so one that has been made can seem unstable, most of all where that element is among its competing phases.", "r²SCAN can give a metal moments that are too large, or that the real one lacks, and can choose the wrong order."], "caution": "Some of these results are doubtful; see the notes after them.", "structure": {"cell": {"a": 4.811, "b": 4.978, "c": 6.856}, "sites": [["Ta", "4e", 0, 0.25, 0.6246], ["Cr", "4c", 0.25, 0.25, 0.25], ["Mn", "4a", 0, 0, 0]], "relaxed_in": "r²SCAN", "starting_structure": "a calculated one from the Alexandria database", "slab": {"atoms": 36, "thickness_A": 10.4, "surface_cell": {"a": 4.86, "b": 9.76, "gamma": 90.6}}}, "values": {"mean_surface_energy_J_per_m2": 2.84, "work_function_eV": [4.25, 4.19], "mean_tensile_surface_stress_averaged_over_directions_N_per_m": -0.7, "outer_atoms_move_out_from_slab_middle_A": [{"Ta": -0.32}, {"Mn": 0.11, "Cr": 0.14}], "moment_within_spheres_of_topmost_atoms_μB": [{"Mn": 3.21, "Cr": 2.73}, {"Mn": 3.33, "Cr": 2.91}], "their_moment_within_spheres_in_the_crystal_μB": [{"Mn": 2.15, "Cr": 1.0}, {"Mn": 2.15, "Cr": 0.0}]}, "ground_state": {"method": "r²SCAN", "program": "dft", "energy_above_hull_meV_per_atom": 90, "magnetic_order": "antiferromagnetic"}, "notes_on_the_results": {"notes": ["Another cut of this face, which the learned potential puts about as low or lower, wasn't calculated to the end or failed a check.", "The remaining notes are on the crystal's structure and ground state.", "In its magnetic order, a distortion strains the crystal by up to 0.2%, which is averaged out in the structure that is given."]}, "run_times": {"this_property": ["The learned potential PET-OMat, first guess at the structure, which DFT may not use (12 atoms): 8 s on 4 vCPUs (AMD EPYC).", "The learned potential PET-OMat, screening and relaxations of candidate slabs, 4 runs (at most 96 atoms): from 55 s (1 face) to 4.0 min (12 faces) on 16 vCPUs, summing to 7.3 min.", "r²SCAN relaxation in a fixed cell, 5 runs (spin-polarised, cell with vacuum): from 3.0 min (24 atoms, 64 k-points, 7 steps) to 50 min (72 atoms, 16 k-points, 13 steps) on 16 vCPUs (Intel Xeon), summing to 2.0 h.", "r²SCAN single point, 10 runs (spin-polarised): from 69 s (12 atoms, 1,296 k-points) to 42 min (72 atoms, 36 k-points, cell with vacuum) on 16 vCPUs (Intel Xeon), summing to 94 min.", "Together these used 60 vCPU-hours.", "These runs were for 5 cuts of its faces together."]}}